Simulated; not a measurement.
{"material": "amorphous Si₀.₈Mg₀.₂O₁.₈ on 4H-SiC", "family": "amorphous insulators on GaN and silicon carbide", "design": {"channel": "4H-SiC", "host": "Si", "guest": "Mg", "share": 0.2, "nitrogen": 0}, "what": "one cell of amorphous Si₀.₈Mg₀.₂O₁.₈", "formula": "Mg8O72Si32", "method": "Quenched from the melt with the learned potential PET-MAD, which also gave the vibrations, and relaxed with its cell in r²SCAN (our DFT code). The gap with vibrations is from one snapshot, so its difference from the gap at rest is noisy. A gap is at Γ. It passes over one filled level for every 20 anions, and up to as many empty ones that are spread over fewer than ten atoms. The optical permittivity is from r²SCAN in VASP.", "check_against_measurements": {"summary": "Barriers for holes were compared with 18 photoemission values from three groups, mostly of simple oxides on GaN. A change of insulator within one group's values was 0.63 eV off, against 1.03 eV for predicting no change, but among the metal oxides alone it was hardly better than predicting no change. Barriers for electrons failed the same check (1.6 eV off, no better than no change), and oxynitrides, the interface's own dipole and the other properties are unchecked.", "properties": {"barrier for holes": {"bar": "missed, with an error in a change of 0.63 eV, where 0.5 was allowed and predicting no change gives 1.03", "least_change_taken_as_resolved": "0.65 eV"}}, "failed": {"barrier for electrons": "an error in a change of 1.63 eV, against a bar of 0.50 and 1.60 for predicting no change"}}, "known_limit": "Against 12 measured cases on GaN and SiC, ten of this method's conduction edges were within about 0.8 eV, as often high as low. MgO's was about 3 eV too low, and that of an oxide of Al and Ti 1.5 eV too high. So a change in the barrier for electrons between insulators was no better than predicting none.", "caveats": ["By our own rule, a cell is partly crystallised if its cations' strongest Bragg peak is over half a perfect crystal's. Glassy ones have 0.15 to 0.4 of it, and some lie between.", "The hybrid's gaps of these glasses can miss those of real films by about 2 eV either way. Silica's is 9.9 eV against a measured 8.9 (Afanas'ev and Stesmans, 2000), and MgO's barriers on GaN are 2.3 eV for holes and 0.1 for electrons, against a measured 1.2 and 2.8 (Supardan and colleagues, 2019)."], "quench_ps": 14.1, "partly_crystallised": false, "density_g_cm3": 2.315, "optical_permittivity_zz": 2.18, "gap_ev": {"r2scan": 5.131, "hse06": 6.227, "dielectric_dependent_pbe0": 9.114, "dielectric_dependent_pbe0_with_vibrations": 8.758}, "cations": {"Mg": {"anions_around": 4.625, "median_bond_angstrom": 2.004}, "Si": {"anions_around": 4.0, "median_bond_angstrom": 1.625}}, "largest_force_left_ev_angstrom": 0.044, "structure_from_learned_potential": {"lattice_angstrom": [[11.701, 0.0, 0.0], [0.0, 11.701, 0.0], [0.0, 0.0, 11.701]], "sites_fractional": [["O", 0.0923, 0.128, 0.8489], ["O", 0.4239, 0.4787, 0.1977], ["O", 0.4333, 0.2333, 0.0442], ["Si", 0.7218, 0.6872, 0.3997], ["O", 0.3672, 0.6059, 0.392], ["Si", 0.0176, 0.243, 0.8611], ["Si", 0.5157, 0.3988, 0.2679], ["O", 0.7998, 0.1344, 0.62], ["Si", 0.2396, 0.1123, 0.3453], ["O", 0.8087, 0.6436, 0.4978], ["O", 0.1564, 0.3584, 0.5466], ["O", 0.7277, 0.3171, 0.0467], ["O", 0.9086, 0.1521, 0.24], ["O", 0.5052, 0.4495, 0.9973], ["O", 0.2288, 0.4983, 0.7955], ["Si", 0.1507, 0.8746, 0.3944], ["Si", 0.4254, 0.2129, 0.7409], ["Si", 0.6308, 0.7496, 0.0474], ["O", 0.3084, 0.8584, 0.1624], ["Si", 0.9497, 0.2883, 0.2681], ["O", 0.2541, 0.973, 0.3759], ["Mg", 0.5939, 0.8548, 0.7843], ["Si", 0.443, 0.1723, 0.1679], ["Si", 0.2373, 0.623, 0.3457], ["O", 0.9779, 0.7425, 0.6161], ["O", 0.8646, 0.5711, 0.7029], ["O", 0.953, 0.2564, 0.7383], ["O", 0.2008, 0.7446, 0.3986], ["Si", 0.4181, 0.3453, 0.9656], ["O", 0.5218, 0.9247, 0.3553], ["O", 0.2798, 0.1892, 0.4536], ["O", 0.4728, 0.5443, 0.5875], ["Mg", 0.6372, 0.0972, 0.8033], ["O", 0.7725, 0.6391, 0.2791], ["O", 0.8165, 0.3379, 0.2661], ["O", 0.6339, 0.4401, 0.2102], ["Si", 0.6126, 0.0053, 0.0644], ["O", 0.7262, 0.0328, 0.3181], ["Mg", 0.4003, 0.9434, 0.2601], ["O", 0.8076, 0.428, 0.8661], ["O", 0.7809, 0.3641, 0.651], ["Mg", 0.0149, 0.4989, 0.117], ["O", 0.4445, 0.5962, 0.7877], ["O", 0.582, 0.7525, 0.9209], ["O", 0.5912, 0.7347, 0.67], ["Si", 0.4843, 0.5588, 0.449], ["Si", 0.9859, 0.8812, 0.5998], ["Si", 0.7526, 0.394, 0.1605], ["Mg", 0.0373, 0.0353, 0.2087], ["O", 0.6452, 0.5194, 0.7317], ["O", 0.506, 0.0523, 0.1451], ["O", 0.7474, 0.2228, 0.8242], ["Si", 0.3338, 0.9768, 0.8345], ["O", 0.8868, 0.95, 0.1706], ["Si", 0.8289, 0.6369, 0.155], ["Si", 0.5468, 0.6118, 0.6961], ["O", 0.3632, 0.6211, 0.027], ["O", 0.4222, 0.8766, 0.8059], ["O", 0.6539, 0.993, 0.5208], ["O", 0.2203, 0.6267, 0.2052], ["O", 0.7194, 0.8218, 0.3893], ["O", 0.0586, 0.8862, 0.2974], ["O", 0.2879, 0.3826, 0.9857], ["O", 0.4376, 0.3256, 0.8292], ["Si", 0.7977, 0.3042, 0.9294], ["Mg", 0.9953, 0.8284, 0.1562], ["O", 0.7647, 0.7132, 0.0604], ["O", 0.6197, 0.8728, 0.1089], ["O", 0.5031, 0.2635, 0.2516], ["O", 0.9644, 0.6633, 0.1511], ["O", 0.8308, 0.5015, 0.1134], ["Si", 0.4701, 0.5494, 0.0871], ["O", 0.862, 0.9245, 0.5583], ["Mg", 0.4173, 0.7253, 0.8835], ["O", 0.094, 0.9039, 0.5172], ["Si", 0.0746, 0.4329, 0.4603], ["O", 0.0865, 0.3562, 0.896], ["O", 0.1968, 0.7584, 0.0044], ["Si", 0.9145, 0.6229, 0.5842], ["O", 0.3342, 0.2799, 0.6526], ["O", 0.1455, 0.5417, 0.0119], ["O", 0.0109, 0.9673, 0.7076], ["O", 0.5039, 0.4297, 0.4003], ["Si", 0.8211, 0.2418, 0.6987], ["O", 0.5888, 0.0144, 0.9322], ["O", 0.7222, 0.0828, 0.1028], ["Si", 0.2255, 0.2403, 0.5699], ["O", 0.5949, 0.6339, 0.4182], ["Si", 0.1893, 0.4457, 0.9111], ["O", 0.1515, 0.1429, 0.6342], ["O", 0.3358, 0.1219, 0.2411], ["O", 0.1025, 0.9415, 0.0835], ["O", 0.1585, 0.5135, 0.3811], ["O", 0.1192, 0.1443, 0.2978], ["Si", 0.2264, 0.8899, 0.0595], ["Si", 0.7735, 0.4744, 0.7374], ["Si", 0.8076, 0.0526, 0.2096], ["Si", 0.1184, 0.0504, 0.7344], ["O", 0.3669, 0.111, 0.8128], ["Mg", 0.366, 0.4632, 0.7182], ["O", 0.5615, 0.6472, 0.1157], ["O", 0.2212, 0.9622, 0.7549], ["O", 0.2957, 0.9658, 0.9667], ["O", 0.9979, 0.3394, 0.3916], ["O", 0.9983, 0.5255, 0.5302], ["Si", 0.6484, 0.9424, 0.3921], ["Si", 0.7571, 0.9998, 0.6094], ["O", 0.9176, 0.2411, 0.9579], ["O", 0.0204, 0.3481, 0.1694], ["Si", 0.2305, 0.6422, 0.069], ["O", 0.7101, 0.9649, 0.7337], ["O", 0.5445, 0.1767, 0.6947]]}, "structure_after_r2scan": {"lattice_angstrom": [[12.03, -0.122, 0.125], [-0.122, 11.421, 0.06], [0.125, 0.06, 11.726]], "sites_fractional": [["O", 0.0713, 0.1166, 0.849], ["O", 0.4298, 0.4924, 0.2046], ["O", 0.4229, 0.2263, 0.0488], ["Si", 0.7169, 0.6784, 0.3987], ["O", 0.3622, 0.5997, 0.4115], ["Si", 0.0097, 0.2403, 0.8635], ["Si", 0.5181, 0.4088, 0.2696], ["O", 0.8067, 0.1502, 0.6144], ["Si", 0.2503, 0.1083, 0.3519], ["O", 0.805, 0.6128, 0.4798], ["O", 0.1411, 0.3414, 0.5523], ["O", 0.7208, 0.3192, 0.0479], ["O", 0.9203, 0.1495, 0.2415], ["O", 0.4895, 0.4509, 0.9998], ["O", 0.2278, 0.5029, 0.812], ["Si", 0.1536, 0.8711, 0.3879], ["Si", 0.4095, 0.2119, 0.7485], ["Si", 0.6315, 0.7582, 0.0289], ["O", 0.3323, 0.8629, 0.1632], ["Si", 0.9415, 0.2915, 0.2686], ["O", 0.2622, 0.9653, 0.3825], ["Mg", 0.5939, 0.8548, 0.7514], ["Si", 0.4508, 0.1724, 0.1725], ["Si", 0.2373, 0.6138, 0.3622], ["O", 0.9646, 0.7395, 0.5882], ["O", 0.8472, 0.5873, 0.7002], ["O", 0.9516, 0.2669, 0.7415], ["O", 0.1982, 0.739, 0.4082], ["Si", 0.4048, 0.3422, 0.9732], ["O", 0.542, 0.9135, 0.3518], ["O", 0.2825, 0.1837, 0.4638], ["O", 0.4733, 0.5341, 0.596], ["Mg", 0.6284, 0.1067, 0.7963], ["O", 0.7576, 0.66, 0.2662], ["O", 0.8097, 0.331, 0.2633], ["O", 0.6369, 0.4505, 0.216], ["Si", 0.6254, 0.0183, 0.0651], ["O", 0.7532, 0.0011, 0.3016], ["Mg", 0.4146, 0.9401, 0.2737], ["O", 0.8039, 0.4359, 0.8695], ["O", 0.7809, 0.3758, 0.6537], ["Mg", 0.9978, 0.5071, 0.1118], ["O", 0.4428, 0.6089, 0.7905], ["O", 0.584, 0.7727, 0.9038], ["O", 0.5995, 0.7247, 0.653], ["Si", 0.4806, 0.5533, 0.4573], ["Si", 0.9799, 0.8811, 0.5867], ["Si", 0.7472, 0.3951, 0.1625], ["Mg", 0.0595, 0.0452, 0.1996], ["O", 0.6361, 0.5153, 0.7473], ["O", 0.5269, 0.0606, 0.1557], ["O", 0.7471, 0.227, 0.8222], ["Si", 0.3347, 0.9642, 0.8215], ["O", 0.9191, 0.9559, 0.145], ["Si", 0.8199, 0.6482, 0.1451], ["Si", 0.5455, 0.6078, 0.6993], ["O", 0.3507, 0.6265, 0.0325], ["O", 0.4315, 0.8886, 0.7663], ["O", 0.6682, 0.0164, 0.503], ["O", 0.2274, 0.6116, 0.2227], ["O", 0.7237, 0.814, 0.4229], ["O", 0.0831, 0.8813, 0.2766], ["O", 0.2787, 0.3773, 0.9997], ["O", 0.4205, 0.326, 0.836], ["Si", 0.7925, 0.3069, 0.931], ["Mg", 0.0244, 0.8295, 0.1317], ["O", 0.7576, 0.7104, 0.0409], ["O", 0.6297, 0.8793, 0.0976], ["O", 0.5086, 0.2723, 0.2453], ["O", 0.9523, 0.6738, 0.1402], ["O", 0.8254, 0.5056, 0.1155], ["Si", 0.4602, 0.5581, 0.0843], ["O", 0.8642, 0.9395, 0.5556], ["Mg", 0.4205, 0.7486, 0.8817], ["O", 0.0816, 0.9105, 0.499], ["Si", 0.0652, 0.4214, 0.4691], ["O", 0.0876, 0.3474, 0.9026], ["O", 0.1724, 0.7592, 0.0545], ["Si", 0.902, 0.6138, 0.5742], ["O", 0.3193, 0.2774, 0.6626], ["O", 0.1412, 0.5384, 0.025], ["O", 0.0125, 0.9454, 0.7058], ["O", 0.498, 0.4243, 0.4038], ["Si", 0.8245, 0.2533, 0.7005], ["O", 0.5909, 0.0455, 0.9396], ["O", 0.7429, 0.0827, 0.0988], ["Si", 0.2197, 0.2314, 0.5768], ["O", 0.5898, 0.6277, 0.4163], ["Si", 0.1853, 0.4419, 0.9246], ["O", 0.1493, 0.1271, 0.6398], ["O", 0.353, 0.116, 0.2547], ["O", 0.1482, 0.9769, 0.0737], ["O", 0.1551, 0.5057, 0.3996], ["O", 0.1377, 0.1438, 0.3005], ["Si", 0.2472, 0.8882, 0.0665], ["Si", 0.7648, 0.4831, 0.7435], ["Si", 0.8305, 0.044, 0.1962], ["Si", 0.1109, 0.0356, 0.741], ["O", 0.3513, 0.1063, 0.8242], ["Mg", 0.3594, 0.4702, 0.7302], ["O", 0.5533, 0.6577, 0.0948], ["O", 0.212, 0.95, 0.7685], ["O", 0.3229, 0.8935, 0.9459], ["O", 0.988, 0.3344, 0.3935], ["O", 0.9883, 0.5109, 0.5416], ["Si", 0.6642, 0.936, 0.3892], ["Si", 0.7602, 0.0155, 0.5992], ["O", 0.9087, 0.2442, 0.9586], ["O", 0.0124, 0.3574, 0.1721], ["Si", 0.2249, 0.635, 0.0885], ["O", 0.7029, 0.9778, 0.7196], ["O", 0.5254, 0.1798, 0.6987]]}, "run_times": ["r²SCAN and HSE06 on the channel's crystal in our DFT code (8 atoms): 8 s on 16 vCPUs (Intel Xeon).", "melt, quench and vibrations of the glass with PET-MAD, 6 runs (112 atoms): 4,597 to 8,632 s each on 4 vCPUs (AMD EPYC).", "r²SCAN relaxation of the glass in our DFT code, 6 runs (112 atoms): 106 to 1,488 s each on 16 vCPUs (AMD EPYC, Intel Xeon).", "levels of the glass in our DFT code, once with HSE06 and twice with dielectric-dependent PBE0, 6 runs (112 atoms): 199 to 477 s each on 16 vCPUs (AMD EPYC, Intel Xeon).", "melt and quench of the insulator on the channel with PET-MAD, 10 runs (292 atoms): 1,307 to 2,851 s each on 16 vCPUs (AMD EPYC).", "r²SCAN relaxation of the stack in our DFT code, 10 runs (388 atoms): 196 to 830 s each on 16 vCPUs (AMD EPYC, Intel Xeon)."]}